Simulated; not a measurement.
{"formula": "MgGeO3", "space_group": "R-3", "property": "point defect", "of": {"defect": "Ce on Mg's site"}, "method": {"name": "r²SCAN supercell at one k-point, searched from several starting structures in PBEsol, corrected for its size, and set against HSE06's band edges", "program": "VASP 6.6.1, with our DFT code for the band edges and the permittivity, and pydefect 0.10.1 for the correction", "known_error": "Levels of a 4f shell weren't checked against measurement, but in r²SCAN Eu's lay 1.1 and 2.9 eV nearer the valence band, in two crystals, than an empirical model of spectra puts them; formation energies were 0.5 eV off for Schottky and Frenkel pairs, nearly all in halides, and a like calculation of neutral oxygen vacancies was 0.8 eV off."}, "notes": ["Only the nearest neighbours are listed, so longer bonds may be left out.", "The remaining notes are on the crystal's structure and ground state.", "The measured crystal that matches it was made under high pressure, and may be only metastable at normal pressure.", "A real form can lie above another if it is made at high pressure or temperature. DFT can also misrank two forms, as r²SCAN puts rutile above anatase, and hcp Co above bcc.", "The gap in r²SCAN is typically 20 to 30% too narrow, by our tests."], "caution": "Some of these results are doubtful; see the notes after them.", "values": {"stable_charges": null, "transition_levels": null, "formation_energy_with_fermi_level_at_valence_band_top_eV": null, "formation_energy_with_fermi_level_in_mid_gap_eV": null}, "structure": {"cell": {"a": 4.943, "c": 13.749}, "sites": [["Mg", "6c", 0, 0, 0.1415], ["Ge", "6c", 0, 0, 0.3463], ["O", "18f", 0.0175, 0.3759, 0.9227]], "relaxed_in": "r²SCAN", "starting_structure": "a measured one from the Crystallography Open Database"}, "ground_state": {"method": "r²SCAN", "program": "our DFT code", "energy_above_hull_meV_per_atom": 9, "magnetic_order": "none"}, "notes_on_the_results": {"notes": ["Charges from +2 to −4 were calculated, in a supercell of 80 atoms whose images lie 9.9 Å apart. There, at one mean-value k-point, away from Γ, VASP relaxed 31 defect structures with PBEsol, and then, with r²SCAN, the best at each charge that the defect held. A relaxation stops, often at its first step in the second functional, once it is predicted to gain under 4 meV more in the first or 8 meV in the second, and that gain is counted. One that runs out of steps may have up to 50 meV left. The size correction (after Kumagai and Oba) uses a static permittivity of 10.2.", "The band edges are HSE06's, by our DFT code, 5.9 eV apart. Aligned by the mean electrostatic potential, HSE06's valence-band top lies 0.83 eV below r²SCAN's, and its conduction-band bottom 0.27 eV above r²SCAN's, whose gap is 4.84 eV with the supercell's settings. Unless it is said below, a deep level stays put while those edges move, so its depth changes by that edge's shift.", "The defect's levels aren't settled, since at a charge of −1 a run didn't finish or didn't settle.", "The study goes on without counting those runs of the defect, so none of the numbers below is settled. As the Fermi level rises through the gap, the defect's charge goes from +2 to +1, then −1. (+2/+1) lies 3.25 eV above the valence-band top and 2.68 eV below the conduction-band bottom. (+1/−1) lies 5.68 eV above the valence-band top and 0.25 eV below the conduction-band bottom. It takes more than one electron at once (negative U), and there the charge 0 lies 0.19 eV higher.", "At a charge of +2, it has 6 O at 2.13 to 2.33 Å, where Mg had 6 O at 2.02 to 2.18 Å. At a charge of +1, with one unpaired electron and 97% of the atoms' spin on one Ce, it has 6 O at 2.18 to 2.47 Å, where Mg had 6 O at 2.02 to 2.18 Å, and lies 0.3 Å off the site. At a charge of −1, with one unpaired electron and 95% of the atoms' spin on one Ce, it has 6 O at 2.27 to 2.34 Å and 1 Ge at 2.70 Å, where Mg had 6 O at 2.02 to 2.18 Å and 1 Ge at 2.82 Å, and lies 0.3 Å off the site.", "Formation energy, not settled: 1.79 eV with the Fermi level in mid-gap (−4.15 eV at the valence-band top and 4.54 eV at the conduction-band bottom), under the conditions of growth that favour the defect most, with chemical potentials, counted from the elements at 0 K, of −5.70 eV for Ce and −3.53 eV for Mg, in equilibrium with elemental Ge, solid Mg₂GeO₄ from the Materials Project and solid CeO₂ from the Materials Project. Where the energy is below zero, the defect would form until it had moved the Fermi level.", "At a charge of +1 the defect can capture a hole from the valence-band top, which frees 3.25 eV. Its luminescence isn't settled, since its levels aren't, so these numbers are only for information. The atoms then move, by 2.0 amu^½ Å in mass-weighted distance, and give 0.91 eV to phonons, so the emission peaks at 2.34 eV. Of that relaxation, 0.40 eV is the correction for the cell's size, mostly for the ions' polarisation beyond it. The motion and its forces are only those within the cell. By the forces that set off that motion, the phonons' mean energy is 77 meV, and so the Huang–Rhys factor is 12. That makes the band 0.62 eV wide at half its height in the cold, and 0.66 eV at 300 K. The two states' parabolas cross 1.5 eV up, which is the classical barrier to capture without light. Any error in HSE06's gap passes into these energies.", "At a charge of −1 at least one starting structure didn't settle, or rearranged the whole cell, and is left out. Where Ce has a partly filled d or f shell, its levels are less sure, since r²SCAN misplaces such a shell. Spin–orbit coupling is left out, though it is strong in the f shell of Ce.", "The remaining notes are on the crystal's structure and ground state.", "The crystal lies 9 meV per atom above another structure of this formula, a measured one (COD 9000963) in space group C2/c."]}, "run_times": {"this_property": ["Our DFT code, r²SCAN single point (10 atoms, 100 k-points): 6 s on 4 vCPUs (AMD EPYC).", "Our DFT code, HSE06 single point with band energies (10 atoms, 4×4×4 k-mesh, bands at 2 k-points): 13 s on 16 vCPUs (AMD EPYC).", "Our DFT code, r²SCAN single point with band energies (10 atoms, 6×6×6 k-mesh, bands at 4 k-points): 7 s on 4 vCPUs (AMD EPYC).", "Our DFT code, r²SCAN DFPT Γ-point phonons, permittivity and Born charges with their ground state (10 atoms, 100 k-points, further k-points of its own for the field's response): 8 s on 16 vCPUs (AMD EPYC).", "pydefect, finite-size charge corrections, 31 runs: 2 to 4 s each on 4 vCPUs, summing to 71 s.", "Its runs, timed or not, include those on the perfect crystal, and any on an element, but not those behind its hull of competing phases."]}}